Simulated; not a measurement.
{"formula": "Zr3CSbN", "space_group": "P-3m1", "property": "Bader charges", "method": {"name": "r²SCAN, with Bader's analysis of the density", "program": "our DFT code", "known_error": "In our tests on over 100 crystals, our DFT code's and VASP's mean charges of an element differed by 0.01 e in the median, and by about 0.3 e at most, in perchlorates, where our DFT code's match a calculation with all the electrons."}, "notes": ["Sites are numbered by element in the order of the structure's list, and are given only where an element's atoms differ by 0.05 e or more.", "A Bader charge is not an oxidation state: in a salt it's usually smaller, and in an alloy it also counts how the atoms share the space.", "Our own script averages the atoms' charges, and gives any maximum of the density on a bond between two like atoms of a non-metal or metalloid to those atoms.", "Electrons between the atoms, as in an electride, count as an atom's unless the density has a maximum there.", "The values leave out spin–orbit coupling."], "values": {"mean_charges_e": {"Zr": 1.73, "C": -2.12, "Sb": -1.09, "N": -1.97}, "charges_of_unlike_sites_e": {"Zr1": 1.9, "Zr2": 1.91, "Zr3": 1.59, "Zr4": 1.68}, "mean_basin_volumes_Å3": {"Zr": 13.2, "C": 14.9, "Sb": 27.9, "N": 13.1}}, "structure": {"cell": {"a": 3.385, "c": 19.225}, "sites": [["Zr", "1a", 0, 0, 0], ["Zr", "1b", 0, 0, 0.5], ["Zr", "2d", "1/3", "2/3", 0.1286], ["Zr", "2d", "1/3", "2/3", 0.3664], ["C", "2d", "1/3", "2/3", 0.5726], ["Sb", "2c", 0, 0, 0.2463], ["N", "2d", "1/3", "2/3", 0.9331]], "relaxed_in": "r²SCAN", "starting_structure": "a calculated one from the Open Quantum Materials Database"}, "ground_state": {"method": "r²SCAN", "program": "our DFT code", "energy_above_hull_meV_per_atom": 115, "magnetic_order": "none"}, "run_times": {"this_property": ["Our DFT code, r²SCAN single point with Bader charges (12 atoms, 450 k-points): 30 s on 4 vCPUs (Intel Xeon)."]}}